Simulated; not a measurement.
{"series": "on β-Si₃N₄(0001) with 6.0 NH₂ and 6.0 NH per nm²: a precursor of Si binds at N–H and loses Cl as HCl", "what_changes": "the rest of the precursor", "about": "These values are gathered from the members' own records, and the series may have further members that aren't given here. A pair of members is compared in the methods that have both. The methods disagree on it if two put it in opposite orders, each by more than any stated margin, and it's otherwise too close to tell if one is within that margin. Signs are counted likewise. A percentage is null where the mean size is within the margin. Agreement between methods doesn't show that they're right.", "quantities": [{"quantity": "the barrier from the lowest earlier minimum on the surface to the saddle, in eV", "methods_and_checks": ["Plane-wave PAW DFT on slabs in VASP 6.6.1, with no zero-point terms. A learned potential proposed the structures, r²SCAN+rVV10 converged them, and any other method is a single point on those. This sort of step missed our check against measurements. Against 4 measured apparent activation energies, of silanes with silica's OH and of water with Al–CH₃, with zero-point terms added, r²SCAN+rVV10 was off by 0.27 eV on average (31% of their mean size), and too low in 2. On the same structures the error was 0.26 eV (30%) in HSE06-D3(BJ), 0.28 eV (33%) in rev-vdW-DF2, 0.48 eV (56%) in RPBE. Of 5 differences over 0.3 eV between those cases, r²SCAN+rVV10 had the right sign in 3, and was off by 0.45 eV (55%) on average. One reference was measured in supercritical CO₂, and one is our slope through two measured rates. No barrier of a metal precursor, or on a nitride, was checked. As a rough test of energies, one molecule's ligand exchanges in r²SCAN+rVV10 released this share of a whole cycle's measured heat, which includes the film's condensation: 72% for Al₂O₃. These checks, and any counts of repeated searches, are from calculations in our DFT code, another code. On our DFT code's structures for 81 cases, VASP's barriers and energies differed from that code's by a mean 0.016 eV in r²SCAN+rVV10 (1.4% of their mean size), by 0.009 eV or less in HSE06-D3(BJ) and RPBE (under 1%), and by 0.031 eV in rev-vdW-DF2 (3%). In the 38 quickest of 64 cases that were repeated whole, r²SCAN+rVV10's values differed by a median 0.013 eV (1%). But three of those searches ended with another path or site, and had values up to fourfold, or 1.5 eV, apart. RPBE has no dispersion term, so can put a state that dispersion binds, as it does a large adsorbed molecule, far too high. The methods' agreement is therefore also counted without it. A value “on a cluster” is a hybrid's on the slab, corrected to the named method on a cluster that is cut from it, and so isn't independent of that hybrid's."], "members": [{"member": "SiH₃Cl", "r²SCAN+rVV10": 0.52, "CCSD(T) on a cluster": 0.68, "HSE06-D3(BJ)": 0.51, "rev-vdW-DF2": 0.48, "RPBE": 0.68, "ωB97M-V on a cluster": 0.64}, {"member": "SiMeCl₃", "note": "Its own record lists a doubt.", "r²SCAN+rVV10": 0.42, "HSE06-D3(BJ)": 0.42, "rev-vdW-DF2": 0.43, "RPBE": 1.12, "ωB97M-V on a cluster": 0.42}, {"member": "SiMe₂Cl₂", "note": "Its own record lists a doubt.", "r²SCAN+rVV10": 0.68, "CCSD(T) on a cluster": 0.7, "HSE06-D3(BJ)": 0.67, "rev-vdW-DF2": 0.69, "RPBE": 1.25, "ωB97M-V on a cluster": 0.68}], "agreement": {"margin": 0.03, "all methods but CCSD(T) on a cluster and RPBE and ωB97M-V on a cluster": {"on_each_member's_sign": {"agree": 3, "disagree": 0}, "on_each_pair's_order": {"agree": 3, "disagree": 0}}, "all methods": {"on_each_member's_sign": {"agree": 3, "disagree": 0}, "on_each_pair's_order": {"agree": 1, "disagree": 1, "too_close_to_tell": 1}}, "HSE06-D3(BJ) against r²SCAN+rVV10": {"on_each_member's_sign": {"agree": 3, "disagree": 0}, "on_each_pair's_order": {"agree": 3, "disagree": 0}, "mean_difference": -0.00667, "mean_absolute_difference_as_percent_of_the_mean_size": 1.2, "mean_absolute_difference_in_changes_between_members_as_percent_of_their_mean_size": 3.8}, "rev-vdW-DF2 against r²SCAN+rVV10": {"on_each_member's_sign": {"agree": 3, "disagree": 0}, "on_each_pair's_order": {"agree": 3, "disagree": 0}, "mean_difference": -0.00667, "mean_absolute_difference_as_percent_of_the_mean_size": 3.7, "mean_absolute_difference_in_changes_between_members_as_percent_of_their_mean_size": 19.2}, "RPBE against r²SCAN+rVV10": {"on_each_member's_sign": {"agree": 3, "disagree": 0}, "on_each_pair's_order": {"agree": 2, "disagree": 1}, "mean_difference": 0.477, "mean_absolute_difference_as_percent_of_the_mean_size": 88.3, "mean_absolute_difference_in_changes_between_members_as_percent_of_their_mean_size": 207.7}, "ωB97M-V on a cluster against r²SCAN+rVV10": {"on_each_member's_sign": {"agree": 3, "disagree": 0}, "on_each_pair's_order": {"agree": 3, "disagree": 0}, "mean_difference": 0.04, "mean_absolute_difference_as_percent_of_the_mean_size": 7.4, "mean_absolute_difference_in_changes_between_members_as_percent_of_their_mean_size": 46.2}, "CCSD(T) on a cluster against r²SCAN+rVV10": {"on_each_member's_sign": {"agree": 2, "disagree": 0}, "on_each_pair's_order": {"agree": 0, "disagree": 0, "too_close_to_tell": 1}, "mean_difference": 0.09, "mean_absolute_difference_as_percent_of_the_mean_size": 15.0, "mean_absolute_difference_in_changes_between_members_as_percent_of_their_mean_size": 87.5}}}, {"quantity": "the largest rise on the whole way from the reactants to the products, any desorption included, in eV", "methods_and_checks": ["Plane-wave PAW DFT on slabs in VASP 6.6.1, with no zero-point terms. A learned potential proposed the structures, r²SCAN+rVV10 converged them, and any other method is a single point on those. This sort of step missed our check against measurements. Against 4 measured apparent activation energies, of silanes with silica's OH and of water with Al–CH₃, with zero-point terms added, r²SCAN+rVV10 was off by 0.27 eV on average (31% of their mean size), and too low in 2. On the same structures the error was 0.26 eV (30%) in HSE06-D3(BJ), 0.28 eV (33%) in rev-vdW-DF2, 0.48 eV (56%) in RPBE. Of 5 differences over 0.3 eV between those cases, r²SCAN+rVV10 had the right sign in 3, and was off by 0.45 eV (55%) on average. One reference was measured in supercritical CO₂, and one is our slope through two measured rates. No barrier of a metal precursor, or on a nitride, was checked. As a rough test of energies, one molecule's ligand exchanges in r²SCAN+rVV10 released this share of a whole cycle's measured heat, which includes the film's condensation: 72% for Al₂O₃. These checks, and any counts of repeated searches, are from calculations in our DFT code, another code. On our DFT code's structures for 81 cases, VASP's barriers and energies differed from that code's by a mean 0.016 eV in r²SCAN+rVV10 (1.4% of their mean size), by 0.009 eV or less in HSE06-D3(BJ) and RPBE (under 1%), and by 0.031 eV in rev-vdW-DF2 (3%). In the 38 quickest of 64 cases that were repeated whole, r²SCAN+rVV10's values differed by a median 0.013 eV (1%). But three of those searches ended with another path or site, and had values up to fourfold, or 1.5 eV, apart. RPBE has no dispersion term, so can put a state that dispersion binds, as it does a large adsorbed molecule, far too high. The methods' agreement is therefore also counted without it. A value “on a cluster” is a hybrid's on the slab, corrected to the named method on a cluster that is cut from it, and so isn't independent of that hybrid's."], "members": [{"member": "SiH₃Cl", "r²SCAN+rVV10": 0.71, "CCSD(T) on a cluster": 0.68, "HSE06-D3(BJ)": 0.69, "rev-vdW-DF2": 0.63, "RPBE": 1.03, "ωB97M-V on a cluster": 0.66}, {"member": "SiMeCl₃", "note": "Its own record lists a doubt.", "r²SCAN+rVV10": 0.42, "HSE06-D3(BJ)": 0.42, "rev-vdW-DF2": 0.43, "RPBE": 1.25, "ωB97M-V on a cluster": 0.42}, {"member": "SiMe₂Cl₂", "note": "Other bonds changed too, so its value isn't this step's."}], "agreement": {"margin": 0.03, "all methods but CCSD(T) on a cluster and RPBE and ωB97M-V on a cluster": {"on_each_member's_sign": {"agree": 2, "disagree": 0}, "on_each_pair's_order": {"agree": 1, "disagree": 0}}, "all methods": {"on_each_member's_sign": {"agree": 2, "disagree": 0}, "on_each_pair's_order": {"agree": 0, "disagree": 1}}, "HSE06-D3(BJ) against r²SCAN+rVV10": {"on_each_member's_sign": {"agree": 2, "disagree": 0}, "on_each_pair's_order": {"agree": 1, "disagree": 0}, "mean_difference": -0.01, "mean_absolute_difference_as_percent_of_the_mean_size": 1.8, "mean_absolute_difference_in_changes_between_members_as_percent_of_their_mean_size": 6.9}, "rev-vdW-DF2 against r²SCAN+rVV10": {"on_each_member's_sign": {"agree": 2, "disagree": 0}, "on_each_pair's_order": {"agree": 1, "disagree": 0}, "mean_difference": -0.035, "mean_absolute_difference_as_percent_of_the_mean_size": 8.0, "mean_absolute_difference_in_changes_between_members_as_percent_of_their_mean_size": 31.0}, "RPBE against r²SCAN+rVV10": {"on_each_member's_sign": {"agree": 2, "disagree": 0}, "on_each_pair's_order": {"agree": 0, "disagree": 1}, "mean_difference": 0.575, "mean_absolute_difference_as_percent_of_the_mean_size": 101.8, "mean_absolute_difference_in_changes_between_members_as_percent_of_their_mean_size": 175.9}, "ωB97M-V on a cluster against r²SCAN+rVV10": {"on_each_member's_sign": {"agree": 2, "disagree": 0}, "on_each_pair's_order": {"agree": 1, "disagree": 0}, "mean_difference": -0.025, "mean_absolute_difference_as_percent_of_the_mean_size": 4.4, "mean_absolute_difference_in_changes_between_members_as_percent_of_their_mean_size": 17.2}}}, {"quantity": "the saddle's energy from the gas, in eV", "methods_and_checks": ["Plane-wave PAW DFT on slabs in VASP 6.6.1, with no zero-point terms. A learned potential proposed the structures, r²SCAN+rVV10 converged them, and any other method is a single point on those. This sort of step missed our check against measurements. Against 4 measured apparent activation energies, of silanes with silica's OH and of water with Al–CH₃, with zero-point terms added, r²SCAN+rVV10 was off by 0.27 eV on average (31% of their mean size), and too low in 2. On the same structures the error was 0.26 eV (30%) in HSE06-D3(BJ), 0.28 eV (33%) in rev-vdW-DF2, 0.48 eV (56%) in RPBE. Of 5 differences over 0.3 eV between those cases, r²SCAN+rVV10 had the right sign in 3, and was off by 0.45 eV (55%) on average. One reference was measured in supercritical CO₂, and one is our slope through two measured rates. No barrier of a metal precursor, or on a nitride, was checked. As a rough test of energies, one molecule's ligand exchanges in r²SCAN+rVV10 released this share of a whole cycle's measured heat, which includes the film's condensation: 72% for Al₂O₃. These checks, and any counts of repeated searches, are from calculations in our DFT code, another code. On our DFT code's structures for 81 cases, VASP's barriers and energies differed from that code's by a mean 0.016 eV in r²SCAN+rVV10 (1.4% of their mean size), by 0.009 eV or less in HSE06-D3(BJ) and RPBE (under 1%), and by 0.031 eV in rev-vdW-DF2 (3%). In the 38 quickest of 64 cases that were repeated whole, r²SCAN+rVV10's values differed by a median 0.013 eV (1%). But three of those searches ended with another path or site, and had values up to fourfold, or 1.5 eV, apart. RPBE has no dispersion term, so can put a state that dispersion binds, as it does a large adsorbed molecule, far too high. The methods' agreement is therefore also counted without it. A value “on a cluster” is a hybrid's on the slab, corrected to the named method on a cluster that is cut from it, and so isn't independent of that hybrid's."], "members": [{"member": "SiH₃Cl", "r²SCAN+rVV10": 0.0, "CCSD(T) on a cluster": 0.14, "HSE06-D3(BJ)": -0.08, "rev-vdW-DF2": 0.04, "RPBE": 1.03, "ωB97M-V on a cluster": 0.09}, {"member": "SiMeCl₃", "note": "Its own record lists a doubt.", "r²SCAN+rVV10": -0.03, "HSE06-D3(BJ)": -0.11, "rev-vdW-DF2": 0.01, "RPBE": 1.25, "ωB97M-V on a cluster": -0.08}, {"member": "SiMe₂Cl₂", "note": "Its own record lists a doubt.", "r²SCAN+rVV10": 0.23, "CCSD(T) on a cluster": 0.2, "HSE06-D3(BJ)": 0.14, "rev-vdW-DF2": 0.27, "RPBE": 1.43, "ωB97M-V on a cluster": 0.17}], "agreement": {"margin": 0.03, "all methods but CCSD(T) on a cluster and RPBE and ωB97M-V on a cluster": {"on_each_member's_sign": {"agree": 1, "disagree": 1, "too_close_to_tell": 1}, "on_each_pair's_order": {"agree": 2, "disagree": 0, "too_close_to_tell": 1}}, "all methods": {"on_each_member's_sign": {"agree": 1, "disagree": 2}, "on_each_pair's_order": {"agree": 2, "disagree": 1}}, "HSE06-D3(BJ) against r²SCAN+rVV10": {"on_each_member's_sign": {"agree": 1, "disagree": 0, "too_close_to_tell": 2}, "on_each_pair's_order": {"agree": 2, "disagree": 0, "too_close_to_tell": 1}, "mean_difference": -0.0833, "mean_absolute_difference_as_percent_of_the_mean_size": 96.2, "mean_absolute_difference_in_changes_between_members_as_percent_of_their_mean_size": 3.8}, "rev-vdW-DF2 against r²SCAN+rVV10": {"on_each_member's_sign": {"agree": 1, "disagree": 0, "too_close_to_tell": 2}, "on_each_pair's_order": {"agree": 2, "disagree": 0, "too_close_to_tell": 1}, "mean_difference": 0.04, "mean_absolute_difference_as_percent_of_the_mean_size": 46.2, "mean_absolute_difference_in_changes_between_members_as_percent_of_their_mean_size": 0.0}, "RPBE against r²SCAN+rVV10": {"on_each_member's_sign": {"agree": 1, "disagree": 0, "too_close_to_tell": 2}, "on_each_pair's_order": {"agree": 2, "disagree": 0, "too_close_to_tell": 1}, "mean_difference": 1.17, "mean_absolute_difference_as_percent_of_the_mean_size": 1350.0, "mean_absolute_difference_in_changes_between_members_as_percent_of_their_mean_size": 96.2}, "ωB97M-V on a cluster against r²SCAN+rVV10": {"on_each_member's_sign": {"agree": 1, "disagree": 0, "too_close_to_tell": 2}, "on_each_pair's_order": {"agree": 2, "disagree": 0, "too_close_to_tell": 1}, "mean_difference": -0.00667, "mean_absolute_difference_as_percent_of_the_mean_size": 76.9, "mean_absolute_difference_in_changes_between_members_as_percent_of_their_mean_size": 57.7}, "CCSD(T) on a cluster against r²SCAN+rVV10": {"on_each_member's_sign": {"agree": 1, "disagree": 0, "too_close_to_tell": 1}, "on_each_pair's_order": {"agree": 1, "disagree": 0}, "mean_difference": 0.055, "mean_absolute_difference_as_percent_of_the_mean_size": 73.9, "mean_absolute_difference_in_changes_between_members_as_percent_of_their_mean_size": 73.9}}}, {"quantity": "the adsorption energy, in eV", "methods_and_checks": ["Plane-wave PAW DFT on slabs in VASP 6.6.1, with no zero-point terms. A learned potential proposed the structures, r²SCAN+rVV10 converged them, and any other method is a single point on those. This sort of step missed our check against measurements. Against 4 measured apparent activation energies, of silanes with silica's OH and of water with Al–CH₃, with zero-point terms added, r²SCAN+rVV10 was off by 0.27 eV on average (31% of their mean size), and too low in 2. On the same structures the error was 0.26 eV (30%) in HSE06-D3(BJ), 0.28 eV (33%) in rev-vdW-DF2, 0.48 eV (56%) in RPBE. Of 5 differences over 0.3 eV between those cases, r²SCAN+rVV10 had the right sign in 3, and was off by 0.45 eV (55%) on average. One reference was measured in supercritical CO₂, and one is our slope through two measured rates. No barrier of a metal precursor, or on a nitride, was checked. As a rough test of energies, one molecule's ligand exchanges in r²SCAN+rVV10 released this share of a whole cycle's measured heat, which includes the film's condensation: 72% for Al₂O₃. These checks, and any counts of repeated searches, are from calculations in our DFT code, another code. On our DFT code's structures for 81 cases, VASP's barriers and energies differed from that code's by a mean 0.016 eV in r²SCAN+rVV10 (1.4% of their mean size), by 0.009 eV or less in HSE06-D3(BJ) and RPBE (under 1%), and by 0.031 eV in rev-vdW-DF2 (3%). In the 38 quickest of 64 cases that were repeated whole, r²SCAN+rVV10's values differed by a median 0.013 eV (1%). But three of those searches ended with another path or site, and had values up to fourfold, or 1.5 eV, apart. RPBE has no dispersion term, so can put a state that dispersion binds, as it does a large adsorbed molecule, far too high. The methods' agreement is therefore also counted without it. A value “on a cluster” is a hybrid's on the slab, corrected to the named method on a cluster that is cut from it, and so isn't independent of that hybrid's."], "members": [{"member": "SiH₃Cl", "r²SCAN+rVV10": -0.48, "CCSD(T) on a cluster": -0.54, "HSE06-D3(BJ)": -0.56, "rev-vdW-DF2": -0.41, "RPBE": 0.35, "ωB97M-V on a cluster": -0.55}, {"member": "SiMeCl₃", "note": "Its own record lists a doubt.", "r²SCAN+rVV10": -0.45, "HSE06-D3(BJ)": -0.53, "rev-vdW-DF2": -0.42, "RPBE": 0.14, "ωB97M-V on a cluster": -0.5}, {"member": "SiMe₂Cl₂", "note": "Its own record lists a doubt.", "r²SCAN+rVV10": -0.46, "CCSD(T) on a cluster": -0.5, "HSE06-D3(BJ)": -0.53, "rev-vdW-DF2": -0.42, "RPBE": 0.18, "ωB97M-V on a cluster": -0.5}], "agreement": {"margin": 0.03, "all methods but CCSD(T) on a cluster and RPBE and ωB97M-V on a cluster": {"on_each_member's_sign": {"agree": 3, "disagree": 0}, "on_each_pair's_order": {"agree": 0, "disagree": 0, "too_close_to_tell": 3}}, "all methods": {"on_each_member's_sign": {"agree": 0, "disagree": 3}, "on_each_pair's_order": {"agree": 0, "disagree": 2, "too_close_to_tell": 1}}, "HSE06-D3(BJ) against r²SCAN+rVV10": {"on_each_member's_sign": {"agree": 3, "disagree": 0}, "on_each_pair's_order": {"agree": 0, "disagree": 0, "too_close_to_tell": 3}, "mean_difference": -0.0767, "mean_absolute_difference_as_percent_of_the_mean_size": 16.5, "mean_absolute_difference_in_changes_between_members_as_percent_of_their_mean_size": null}, "rev-vdW-DF2 against r²SCAN+rVV10": {"on_each_member's_sign": {"agree": 3, "disagree": 0}, "on_each_pair's_order": {"agree": 0, "disagree": 0, "too_close_to_tell": 3}, "mean_difference": 0.0467, "mean_absolute_difference_as_percent_of_the_mean_size": 10.1, "mean_absolute_difference_in_changes_between_members_as_percent_of_their_mean_size": null}, "RPBE against r²SCAN+rVV10": {"on_each_member's_sign": {"agree": 0, "disagree": 3}, "on_each_pair's_order": {"agree": 0, "disagree": 0, "too_close_to_tell": 3}, "mean_difference": 0.687, "mean_absolute_difference_as_percent_of_the_mean_size": 148.2, "mean_absolute_difference_in_changes_between_members_as_percent_of_their_mean_size": null}, "ωB97M-V on a cluster against r²SCAN+rVV10": {"on_each_member's_sign": {"agree": 3, "disagree": 0}, "on_each_pair's_order": {"agree": 0, "disagree": 0, "too_close_to_tell": 3}, "mean_difference": -0.0533, "mean_absolute_difference_as_percent_of_the_mean_size": 11.5, "mean_absolute_difference_in_changes_between_members_as_percent_of_their_mean_size": null}, "CCSD(T) on a cluster against r²SCAN+rVV10": {"on_each_member's_sign": {"agree": 2, "disagree": 0}, "on_each_pair's_order": {"agree": 0, "disagree": 0, "too_close_to_tell": 1}, "mean_difference": -0.05, "mean_absolute_difference_as_percent_of_the_mean_size": 10.6, "mean_absolute_difference_in_changes_between_members_as_percent_of_their_mean_size": null}}}, {"quantity": "the reaction energy, in eV", "methods_and_checks": ["Plane-wave PAW DFT on slabs in VASP 6.6.1, with no zero-point terms. A learned potential proposed the structures, r²SCAN+rVV10 converged them, and any other method is a single point on those. This sort of step missed our check against measurements. Against 4 measured apparent activation energies, of silanes with silica's OH and of water with Al–CH₃, with zero-point terms added, r²SCAN+rVV10 was off by 0.27 eV on average (31% of their mean size), and too low in 2. On the same structures the error was 0.26 eV (30%) in HSE06-D3(BJ), 0.28 eV (33%) in rev-vdW-DF2, 0.48 eV (56%) in RPBE. Of 5 differences over 0.3 eV between those cases, r²SCAN+rVV10 had the right sign in 3, and was off by 0.45 eV (55%) on average. One reference was measured in supercritical CO₂, and one is our slope through two measured rates. No barrier of a metal precursor, or on a nitride, was checked. As a rough test of energies, one molecule's ligand exchanges in r²SCAN+rVV10 released this share of a whole cycle's measured heat, which includes the film's condensation: 72% for Al₂O₃. These checks, and any counts of repeated searches, are from calculations in our DFT code, another code. On our DFT code's structures for 81 cases, VASP's barriers and energies differed from that code's by a mean 0.016 eV in r²SCAN+rVV10 (1.4% of their mean size), by 0.009 eV or less in HSE06-D3(BJ) and RPBE (under 1%), and by 0.031 eV in rev-vdW-DF2 (3%). In the 38 quickest of 64 cases that were repeated whole, r²SCAN+rVV10's values differed by a median 0.013 eV (1%). But three of those searches ended with another path or site, and had values up to fourfold, or 1.5 eV, apart. RPBE has no dispersion term, so can put a state that dispersion binds, as it does a large adsorbed molecule, far too high. The methods' agreement is therefore also counted without it. A value “on a cluster” is a hybrid's on the slab, corrected to the named method on a cluster that is cut from it, and so isn't independent of that hybrid's."], "members": [{"member": "SiH₃Cl", "r²SCAN+rVV10": 0.19, "CCSD(T) on a cluster": 0.07, "HSE06-D3(BJ)": 0.1, "rev-vdW-DF2": 0.18, "RPBE": 0.5, "ωB97M-V on a cluster": 0.12}, {"member": "SiMeCl₃", "note": "Its own record lists a doubt.", "r²SCAN+rVV10": -0.18, "HSE06-D3(BJ)": -0.35, "rev-vdW-DF2": -0.17, "RPBE": 0.47}, {"member": "SiMe₂Cl₂", "note": "Its own record lists a doubt.", "r²SCAN+rVV10": 0.06, "CCSD(T) on a cluster": -0.15, "HSE06-D3(BJ)": -0.09, "rev-vdW-DF2": 0.07, "RPBE": 0.72, "ωB97M-V on a cluster": -0.1}], "agreement": {"margin": 0.03, "all methods but CCSD(T) on a cluster and RPBE and ωB97M-V on a cluster": {"on_each_member's_sign": {"agree": 2, "disagree": 1}, "on_each_pair's_order": {"agree": 3, "disagree": 0}}, "all methods": {"on_each_member's_sign": {"agree": 1, "disagree": 2}, "on_each_pair's_order": {"agree": 1, "disagree": 1, "too_close_to_tell": 1}}, "HSE06-D3(BJ) against r²SCAN+rVV10": {"on_each_member's_sign": {"agree": 2, "disagree": 1}, "on_each_pair's_order": {"agree": 3, "disagree": 0}, "mean_difference": -0.137, "mean_absolute_difference_as_percent_of_the_mean_size": 95.3, "mean_absolute_difference_in_changes_between_members_as_percent_of_their_mean_size": 21.6}, "rev-vdW-DF2 against r²SCAN+rVV10": {"on_each_member's_sign": {"agree": 3, "disagree": 0}, "on_each_pair's_order": {"agree": 3, "disagree": 0}, "mean_difference": 0.00333, "mean_absolute_difference_as_percent_of_the_mean_size": 7.0, "mean_absolute_difference_in_changes_between_members_as_percent_of_their_mean_size": 5.4}, "RPBE against r²SCAN+rVV10": {"on_each_member's_sign": {"agree": 2, "disagree": 1}, "on_each_pair's_order": {"agree": 1, "disagree": 1, "too_close_to_tell": 1}, "mean_difference": 0.54, "mean_absolute_difference_as_percent_of_the_mean_size": 376.7, "mean_absolute_difference_in_changes_between_members_as_percent_of_their_mean_size": 94.6}, "CCSD(T) on a cluster against r²SCAN+rVV10": {"on_each_member's_sign": {"agree": 1, "disagree": 1}, "on_each_pair's_order": {"agree": 1, "disagree": 0}, "mean_difference": -0.165, "mean_absolute_difference_as_percent_of_the_mean_size": 132.0, "mean_absolute_difference_in_changes_between_members_as_percent_of_their_mean_size": 69.2}, "ωB97M-V on a cluster against r²SCAN+rVV10": {"on_each_member's_sign": {"agree": 1, "disagree": 1}, "on_each_pair's_order": {"agree": 1, "disagree": 0}, "mean_difference": -0.115, "mean_absolute_difference_as_percent_of_the_mean_size": 92.0, "mean_absolute_difference_in_changes_between_members_as_percent_of_their_mean_size": 69.2}}}]}